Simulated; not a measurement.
{"formula": "VO2", "space_group": "I4/m", "property": "infrared spectrum", "method": {"name": "r²SCAN+U (U = 1 eV on V), from the harmonic vibrations at Γ and the Born charges, with those charges from Berry phases, and with the electronic permittivity in HSE06", "program": "dft", "known_error": "In our tests of r²SCAN on 200 measured infrared and Raman lines of 41 crystals, half of the frequencies were within 1.6% and nine in ten within 7%, soft ones worst, but no intensity was compared with a measurement; none of those tests was on a magnet."}, "notes": ["In our tests HSE06's electronic permittivity was 5% below the measured one in MnO, and 7 to 25% below PBEsol+U's in four oxides.", "By symmetry, the optical modes are 6Ag + 6Bg + 3Eg, seen in Raman spectra alone; 2Au + 5Eu, seen in infrared spectra alone; and 3Bu, seen in neither.", "Only a few kinds of bond are examined in naming a mode's motion, so it may also stretch others.", "The lines are at their harmonic, transverse frequencies. Stability away from Γ wasn't calculated. Intensities are areas, averaged over directions and for a mole of the formula as it's written. A relative one has the largest as 100, and is null where symmetry forbids the line. Brackets give the direction of the field that is absorbed. Only the main shares of the kinetic energy are given.", "The remaining notes are on the crystal's structure and ground state.", "r²SCAN+U can choose the wrong magnetic order, or give one to a crystal that really has none.", "A U can give moments to a compound with one d electron that really has none, as it does the metal SrVO₃, and VO₂, whose ions really pair."], "caution": "Some of these results are doubtful; see the notes after them.", "values": {"infrared_active_lines": 7, "strongest_line_cm-1": 471, "its_intensity_km_per_mol": 1645, "total_intensity_km_per_mol": 4921, "highest_polar_longitudinal_frequency_cm-1": 849, "lines": [{"frequency_cm-1": 119, "symmetry": "Bu", "relative_intensity": null, "raman_active": false, "kinetic_energy": "V 91%"}, {"frequency_cm-1": 148, "symmetry": "Ag", "relative_intensity": null, "raman_active": true, "kinetic_energy": "V 90%"}, {"frequency_cm-1": 161, "symmetry": "Bg", "relative_intensity": null, "raman_active": true, "kinetic_energy": "O 81%, V 19%"}, {"frequency_cm-1": 176, "symmetry": "Eg", "relative_intensity": null, "raman_active": true, "kinetic_energy": "V 89%"}, {"frequency_cm-1": 205, "symmetry": "Au (∥ c)", "relative_intensity": 83, "raman_active": false, "kinetic_energy": "O 64%, V 36%", "motion": "stretches V–O"}, {"frequency_cm-1": 221, "symmetry": "Eu (⊥ c)", "relative_intensity": 32, "raman_active": false, "kinetic_energy": "V 52%, O 48%"}, {"frequency_cm-1": 297, "symmetry": "Eu (⊥ c)", "relative_intensity": 20, "raman_active": false, "kinetic_energy": "O 76%, V 24%"}, {"frequency_cm-1": 313, "symmetry": "Bu", "relative_intensity": null, "raman_active": false, "kinetic_energy": "O 97%", "motion": "stretches V–O"}, {"frequency_cm-1": 351, "symmetry": "Bg", "relative_intensity": null, "raman_active": true, "kinetic_energy": "V 85%"}, {"frequency_cm-1": 358, "symmetry": "Ag", "relative_intensity": null, "raman_active": true, "kinetic_energy": "O 87%"}, {"frequency_cm-1": 381, "symmetry": "Bg", "relative_intensity": null, "raman_active": true, "kinetic_energy": "V 72%, O 28%"}, {"frequency_cm-1": 387, "symmetry": "Ag", "relative_intensity": null, "raman_active": true, "kinetic_energy": "O 76%, V 24%"}, {"frequency_cm-1": 411, "symmetry": "Ag", "relative_intensity": null, "raman_active": true, "kinetic_energy": "O 64%, V 36%"}, {"frequency_cm-1": 414, "symmetry": "Bg", "relative_intensity": null, "raman_active": true, "kinetic_energy": "O 100%"}, {"frequency_cm-1": 451, "symmetry": "Eg", "relative_intensity": null, "raman_active": true, "kinetic_energy": "O 95%", "motion": "stretches V–O"}, {"frequency_cm-1": 471, "symmetry": "Eu (⊥ c)", "relative_intensity": 100, "raman_active": false, "kinetic_energy": "O 66%, V 34%", "motion": "stretches V–O"}, {"frequency_cm-1": 477, "symmetry": "Au (∥ c)", "relative_intensity": 15, "raman_active": false, "kinetic_energy": "O 97%", "motion": "stretches V–O"}, {"frequency_cm-1": 480, "symmetry": "Bu", "relative_intensity": null, "raman_active": false, "kinetic_energy": "O 94%", "motion": "stretches V–O"}, {"frequency_cm-1": 480, "symmetry": "Eg", "relative_intensity": null, "raman_active": true, "kinetic_energy": "O 94%", "motion": "stretches V–O"}, {"frequency_cm-1": 569, "symmetry": "Eu (⊥ c)", "relative_intensity": 44, "raman_active": false, "kinetic_energy": "O 85%, V 15%", "motion": "stretches V–O"}, {"frequency_cm-1": 604, "symmetry": "Ag", "relative_intensity": null, "raman_active": true, "kinetic_energy": "O 88%", "motion": "stretches V–O"}, {"frequency_cm-1": 682, "symmetry": "Bg", "relative_intensity": null, "raman_active": true, "kinetic_energy": "O 97%"}, {"frequency_cm-1": 717, "symmetry": "Ag", "relative_intensity": null, "raman_active": true, "kinetic_energy": "O 75%, V 25%", "motion": "stretches V–O"}, {"frequency_cm-1": 757, "symmetry": "Bg", "relative_intensity": null, "raman_active": true, "kinetic_energy": "O 79%, V 21%", "motion": "stretches V–O"}, {"frequency_cm-1": 785, "symmetry": "Eu (⊥ c)", "relative_intensity": 6, "raman_active": false, "kinetic_energy": "O 87%", "motion": "stretches V–O"}]}, "structure": {"cell": {"a": 9.791, "c": 3.011}, "sites": [["V", "8h", 0.1509, 0.3306, 0], ["O", "8h", 0.1591, 0.7923, 0], ["O", "8h", 0.1665, 0.5294, 0]], "relaxed_in": "r²SCAN+U (U = 1 eV on V)", "starting_structure": "a calculated one from the Alexandria database"}, "ground_state": {"method": "r²SCAN+U", "program": "dft", "energy_above_hull_meV_per_atom": 60, "magnetic_order": "ferromagnetic"}, "notes_on_the_results": {"notes": ["The second strongest line, at 205 cm⁻¹, is 83% as strong as the strongest, so a small error could make them change places.", "The Born charges, as means over directions and each element's atoms, are 5.27 for V and −2.64 for O. A line's dipole needn't follow from the mean Born charges, since their principal values run from 3.22 to 6.96 for V and from −4.41 to −0.86 for O.", "The remaining notes are on the crystal's structure and ground state.", "The crystal lies 60 meV per atom above another structure of this formula, one from our own calculations in space group P2_1/c.", "Another structure of this formula, a measured one (COD 3000344) in space group P2_1/c, lies 51 meV per atom below the crystal.", "The gap depends on the magnetic order: on the k-points of the final runs in r²SCAN+U, an order with opposed spins at +7.9 meV per V has a gap about 0.4 eV wider than the given order's."]}, "run_times": {"this_property": ["r²SCAN+U finite-difference Γ-point phonons with their ground state (12 atoms, 160 k-points, spin-polarised): 2.2 min on 16 vCPUs (AMD EPYC).", "r²SCAN+U single point with Berry-phase polarisation, 13 runs (12 atoms, 12×12×12 k-mesh, spin-polarised): 26 s to 2.6 min each on 16 vCPUs (AMD EPYC), summing to 22 min.", "HSE06 single point (12 atoms, 81 k-points, spin-polarised): 88 s on 16 vCPUs (AMD EPYC).", "HSE06 DFPT permittivity and Born charges with their ground state (12 atoms, 81 k-points, further k-points of its own for the field's response, spin-polarised): 5.5 min on 32 vCPUs (Intel Xeon).", "Together these used 9.9 vCPU-hours."]}}